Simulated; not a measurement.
{"formula": "LiH2PO3", "space_group": "Pna2_1", "property": "orbital make-up of the electronic states", "method": {"name": "r²SCAN, with Löwdin's projections of the states", "program": "our DFT code", "known_error": "In our tests on 61 crystals, our DFT code and VASP agreed within 0.05 eV on a centre and 1 point on a share nine times in ten, but another choice of orbitals often changes a share by 10 to 60% of itself, and typically moves a centre by 0.1 eV, or by 0.3 for an early metal's d and 0.7 for a metal's p."}, "notes": ["Our DFT code projects the states on free atoms' orbitals, made orthogonal by Löwdin's method, and our own script averages over energy, so counts and shares are approximate.", "A shell's centre is the mean energy of the middle 80% of its filled states, over all its element's atoms, and its marks are the means around their 10% and 90% points. Its count includes its share of the bonds, so a formally empty shell has one too.", "What a shell has below the lowest energy that is counted, as in the 2s bands of N, O and F, is left out, so its count can be short.", "Energies are from the valence-band top, and states are counted down to −12 eV. A shell may have gaps between its marks, so its centre is a mean and needn't be a level. Weight in a distant band can pull a mark far out, and the centre too.", "The shares of the highest filled and the lowest empty state are means over any states that are degenerate with them. Those within 0.3 eV can differ, since a flatter band nearby can outweigh that state.", "The remaining notes are on the crystal's structure and ground state.", "The gap in r²SCAN is typically 20 to 30% too narrow, by our tests."], "caution": "Some of these results are doubtful; see the notes after them.", "values": {"filled_shells": {"H 1s": {"electrons_per_atom": 0.7, "centre_eV": -4.28, "lower_mark_eV": -8.3, "upper_mark_eV": -0.3}, "P 3p": {"electrons_per_atom": 1.5, "centre_eV": -4.74, "lower_mark_eV": -7.1, "upper_mark_eV": -2.4}, "O 2p": {"electrons_per_atom": 5.1, "centre_eV": -2.25, "lower_mark_eV": -6.2, "upper_mark_eV": -0.2}}, "shares_within_0.3_eV_of_the_valence_band_top_percent": {"O 2p": 91, "H 1s": 6, "P 3p": 1, "the rest": 3}, "shares_within_0.3_eV_of_the_conduction_band_bottom_percent": {"P 3p": 28, "O 2p": 10, "H 1s": 7, "the rest": 55}, "shares_of_the_highest_filled_state_percent": {"O 2p": 96, "H 1s": 1, "P 3p": 1, "the rest": 2}, "shares_of_the_lowest_empty_state_percent": {"P 3p": 43, "O 2p": 12, "H 1s": 4, "the rest": 41}}, "structure": {"cell": {"a": 11.033, "b": 5.048, "c": 5.154}, "sites": [["Li", "4a", 0.0796, 0.0141, 0], ["H", "4a", 0.1282, 0.5762, 0.396], ["H", "4a", 0.1599, 0.5013, 0.8632], ["P", "4a", 0.1537, 0.32, 0.4836], ["O", "4a", 0.0693, 0.1218, 0.3614], ["O", "4a", 0.1229, 0.3337, 0.7852], ["O", "4a", 0.2124, 0.771, 0.9414]], "relaxed_in": "r²SCAN", "starting_structure": "a calculated one from the Materials Project"}, "ground_state": {"method": "r²SCAN", "program": "our DFT code", "energy_above_hull_meV_per_atom": 2, "magnetic_order": "none"}, "notes_on_the_results": {"notes": ["The rest of the states lies in shells that aren't named, such as most elements' outer s, or in no orbital, as between the atoms. At the conduction-band bottom it is so large that the named shells are a poor description. Most metals' empty p shells aren't projected on, so their neighbours' counts and shares take in part of that weight."]}, "run_times": {"this_property": ["Our DFT code, r²SCAN single point with density of states (28 atoms, 75 k-points, 605-point k-mesh for the density of states): 59 s on 16 vCPUs (Intel Xeon)."]}}